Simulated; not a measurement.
{"material": "amorphous SiO₂/largely crystalline HfO₂ with an oxide layer of 50% Nb and 50% Tm, at 10.9×10¹⁴ cations/cm²", "family": "thinner and thicker dipole layers between amorphous silica and largely crystalline hafnia", "design": {"dopant": "Nb", "codopant": "Tm", "share": 50, "cations": 12}, "added_cations_1e14_per_cm2": {"Nb": 5.44, "Tm": 5.44}, "method": "Learned potentials made this structure. NEP89 quenched the two films, and PET-MAD relaxed them, and then, with every mass set to 25 u, melted the middle of the stack at 5000 K, held it at 3200 K for 4.5 ps, cooled it to 1400 K in 9 ps and then to 100 K, and relaxed it. r²SCAN in our DFT code at 500 eV (PAW, Γ point, dipole correction) then relaxed it for up to 12 steps, towards 0.12 eV/Å. Atoms tagged 0 stayed where the potentials put them, and those tagged 2 moved as one body. The undoped stacks' and crystalline oxides' values were calculated beforehand in our DFT code, with the same PAW files. A threshold shift is the vacuum step of a blank, which is the same stack with a layer of HfO₂, less this stack's. The learned potential is poor for open 4f shells, so it melted Lu in place of Tm, and only the DFT relaxation tells the two apart. There Tm is trivalent, with its 4f electrons held in the core, so their levels are left out of the gap. The blank's layer has as many cations as this one. What HSE06 adds to the blank is taken from a blank with eight. No cell was tested for whether bonds still join the silica to the hafnia.", "check_against_measurements": "At this dose the method failed its check. With La, Al and Y, mean shifts from the blank were 0.37 V off, where predicting no shift gives 0.29, though the three came out in the measured order. From the stack with no layer, which wasn't the check's zero, they were 0.20 V off. The measured values were interpolated or scaled from other doses, and the other elements and quantities are unchecked at this one. No measured shift was compared for Nb. No measured shift was compared for Tm.", "limits": "There is no silicon channel, gate metal or fixed charge, and the layer was put at the interface by hand. The potentials have no explicit long-range electrostatics. PET-MAD's energies favour large dipoles more than r²SCAN's do, so it probably exaggerates differences between layers. The slab's free faces can set its gap. The melt's height is fixed by an assumed volume for each oxide, which the added thickness mostly repeats.", "note": "This is one small glass. Its step scatters from glass to glass by 0.6 to 1.2 V, depending on the layer, so only the mean of many is a prediction. A state's shares are as our DFT code divides it among the atoms, and another division would give other shares.", "caution": "Some of these results are doubtful; see the notes after them.", "zero_of_the_shifts": "The blank only adds HfO₂ to HfO₂, which should shift nothing, yet its vacuum step lies 0.41 ± 0.05 V from that of the stack with no layer, for an unknown cause. So the zero of these shifts is unsure by about that much, and those from the blank were mostly more negative than the measured ones. This layer's mean shift is negative from the blank and positive from the stack with no layer, so the calculation doesn't show which way it moves a threshold.", "threshold_shift_of_all_cells_V": {"mean": -0.107, "standard_error": 0.078, "cells": 128, "mean_from_the_stack_with_no_layer": 0.303}, "r2SCAN": {"vacuum_step_hafnia_less_silica_eV": -1.498, "slab_gap_eV": 3.263, "highest_filled_state_shares": {"O": 0.93, "Si": 0.0, "Hf": 0.06, "Tm": 0.0, "Nb": 0.0}, "lowest_empty_state_shares": {"O": 0.34, "Si": 0.0, "Hf": 0.01, "Tm": 0.02, "Nb": 0.63}, "threshold_shift_V": 0.352, "largest_force_left_eV_per_angstrom": 0.094, "dopants": {"Nb": {"effective_coordination_number": 4.33, "oxygen_bond_angstrom": 1.909, "share_of_its_oxygens_on_Si": 0.12, "share_of_its_oxygens_on_Hf": 0.38}, "Tm": {"effective_coordination_number": 5.22, "oxygen_bond_angstrom": 2.205, "share_of_its_oxygens_on_Si": 0.21, "share_of_its_oxygens_on_Hf": 0.52}}, "Si_O_Si_bridges": 44, "oxygens_on_one_Si": 8, "O_O_bonds": 0}, "structure_from_the_learned_potentials": {"cell_angstrom": [10.5, 10.5, 31.0], "elements": "O Si Si O O Si Si O O Si O O Si O O O O O Si O O O O O O O O O Si O O Si O O O Si Si O O O Si O O O Si O O Si O O Si Si Si O Si O O O O Si O O Si Si Si O Si Si O O O O O O Hf O Hf Hf O O O O Hf Hf O Hf O O O O O O Hf Hf O O Hf Hf O O Hf O O Hf Hf O O O O Hf Hf O O Hf O O Hf O O O O O Hf O O Hf O Hf O Hf O O O O Hf O O O Hf O O O O Hf Tm O O Nb Nb O Nb O Nb O O Tm O O O O O O Nb Nb Tm Tm O Tm O O O O O O O O O O Tm O", "tags": "011101000001011010001111010101010000000011110111101000111001010111011001112211222121221112221211221122122221111211211122121212111222221211221121111111111111111111111111111111111111", "positions_angstrom": [[0.079, 10.281, 7.734], [6.564, 1.449, 14.117], [6.548, 6.486, 10.272], [0.686, 3.452, 9.84], [1.404, 2.57, 7.53], [6.996, 3.551, 9.15], [5.028, 10.358, 7.098], [2.867, 2.865, 5.42], [10.083, 4.404, 7.754], [9.795, 4.608, 6.142], [2.537, 8.238, 8.502], [8.492, 3.252, 9.686], [1.362, 2.436, 5.909], [5.732, 7.669, 9.531], [4.158, 1.27, 11.623], [9.0, 10.304, 5.575], [9.29, 9.254, 11.935], [5.268, 10.115, 8.677], [1.043, 3.939, 8.33], [8.203, 4.44, 5.791], [8.705, 9.21, 9.37], [5.655, 5.994, 11.609], [9.928, 3.82, 14.308], [0.736, 9.037, 10.171], [4.459, 1.349, 6.795], [6.547, 7.33, 14.211], [0.972, 0.906, 5.518], [7.878, 7.222, 10.881], [0.024, 10.211, 6.096], [9.814, 2.781, 11.937], [4.045, 9.175, 6.565], [5.175, 2.479, 11.557], [6.815, 3.069, 7.574], [0.403, 8.743, 5.575], [2.076, 5.134, 7.935], [9.358, 0.05, 8.786], [3.682, 5.298, 8.157], [0.218, 3.483, 5.382], [10.279, 6.094, 5.692], [7.656, 1.917, 5.455], [4.158, 5.294, 11.343], [1.001, 7.765, 12.429], [8.229, 4.874, 12.544], [5.953, 2.772, 10.132], [0.621, 7.326, 6.315], [3.953, 5.352, 9.742], [5.327, 0.314, 14.387], [5.356, 9.197, 10.06], [6.708, 9.628, 10.955], [2.228, 7.192, 6.105], [0.438, 9.161, 11.777], [4.264, 2.882, 6.266], [7.805, 0.562, 6.32], [8.265, 0.832, 7.865], [9.837, 2.634, 10.314], [4.283, 3.805, 11.873], [6.804, 5.189, 9.328], [6.435, 10.212, 6.316], [4.238, 3.925, 7.523], [1.359, 6.338, 11.75], [4.31, 6.599, 7.404], [1.182, 6.507, 10.144], [3.308, 7.849, 7.114], [9.677, 4.193, 12.754], [1.132, 7.815, 9.172], [9.868, 1.057, 9.954], [7.058, 3.302, 6.003], [8.129, 8.845, 10.846], [2.919, 6.016, 12.078], [5.545, 3.432, 5.386], [0.199, 7.421, 7.9], [8.035, 0.832, 14.149], [8.996, 5.601, 20.061], [6.869, 6.99, 21.938], [4.108, 3.764, 24.092], [0.226, 3.767, 25.567], [8.065, 7.451, 20.408], [7.744, 1.651, 16.957], [5.523, 5.519, 23.61], [2.993, 5.514, 23.804], [2.667, 0.263, 25.615], [4.093, 9.114, 19.666], [6.771, 2.013, 25.193], [5.372, 5.702, 21.41], [8.245, 5.515, 23.805], [6.772, 9.013, 25.193], [3.119, 9.214, 14.998], [1.362, 7.416, 20.649], [3.999, 5.558, 19.733], [7.917, 7.263, 25.617], [5.476, 3.767, 25.565], [5.52, 2.017, 23.607], [2.828, 3.892, 19.52], [1.522, 9.012, 25.194], [7.2, 9.382, 20.918], [9.583, 3.652, 21.894], [1.522, 5.513, 25.195], [4.109, 7.265, 24.094], [5.219, 8.6, 16.886], [0.477, 8.766, 17.352], [1.522, 2.014, 25.193], [0.226, 0.267, 25.566], [3.182, 0.184, 17.484], [9.359, 3.764, 24.093], [9.358, 7.266, 24.093], [0.225, 7.269, 25.569], [0.271, 2.018, 23.609], [7.261, 1.791, 20.854], [9.702, 0.242, 22.001], [5.316, 8.826, 21.356], [3.18, 0.438, 19.625], [2.994, 9.013, 23.805], [9.704, 9.061, 19.89], [8.345, 3.637, 20.08], [7.917, 0.263, 25.615], [1.637, 0.206, 20.943], [8.477, 0.31, 20.355], [4.35, 3.878, 22.004], [2.667, 7.261, 25.617], [2.994, 2.016, 23.804], [4.174, 7.295, 22.009], [8.244, 9.015, 23.805], [0.463, 8.943, 21.482], [2.668, 3.763, 25.618], [4.24, 2.134, 19.867], [9.358, 0.265, 24.092], [4.557, 0.293, 21.765], [5.435, 2.261, 21.478], [9.587, 7.405, 21.958], [4.107, 0.265, 24.092], [5.475, 0.268, 25.566], [0.273, 5.519, 23.61], [8.244, 2.015, 23.803], [5.475, 7.268, 25.568], [4.437, 7.123, 18.386], [0.272, 9.018, 23.609], [8.324, 8.848, 15.9], [1.746, 3.472, 21.297], [6.772, 5.513, 25.194], [5.522, 9.017, 23.61], [9.716, 1.98, 19.944], [6.561, 4.147, 20.791], [7.918, 3.763, 25.617], [0.48, 2.014, 21.498], [0.836, 6.924, 18.606], [6.268, 2.292, 12.764], [8.133, 7.872, 18.265], [6.881, 5.621, 13.787], [9.118, 9.344, 17.409], [7.844, 3.179, 18.154], [1.618, 8.298, 15.727], [1.198, 10.367, 12.534], [4.628, 10.275, 16.262], [0.358, 9.184, 14.823], [5.937, 7.253, 19.794], [5.084, 3.912, 16.259], [1.21, 5.01, 19.348], [1.121, 6.508, 15.151], [5.481, 5.904, 17.2], [4.128, 9.114, 11.087], [9.862, 5.982, 17.237], [5.915, 0.738, 17.119], [10.432, 5.115, 15.754], [2.272, 2.219, 16.78], [0.378, 5.444, 21.377], [3.476, 10.21, 12.709], [2.596, 7.349, 17.468], [10.132, 0.638, 14.338], [9.432, 0.684, 16.488], [6.641, 2.518, 15.422], [8.009, 0.15, 18.413], [1.935, 1.98, 18.729], [3.871, 2.082, 15.828], [0.998, 3.859, 16.497], [0.373, 5.198, 12.299], [8.052, 5.485, 15.296], [3.349, 3.858, 17.549], [1.256, 1.438, 15.471], [7.082, 7.165, 16.399], [5.365, 4.78, 14.377]]}, "structure_after_r2SCAN": {"cell_angstrom": [10.5, 10.5, 31.0], "elements": "O Si Si O O Si Si O O Si O O Si O O O O O Si O O O O O O O O O Si O O Si O O O Si Si O O O Si O O O Si O O Si O O Si Si Si O Si O O O O Si O O Si Si Si O Si Si O O O O O O Hf O Hf Hf O O O O Hf Hf O Hf O O O O O O Hf Hf O O Hf Hf O O Hf O O Hf Hf O O O O Hf Hf O O Hf O O Hf O O O O O Hf O O Hf O Hf O Hf O O O O Hf O O O Hf O O O O Hf Tm O O Nb Nb O Nb O Nb O O Tm O O O O O O Nb Nb Tm Tm O Tm O O O O O O O O O O Tm O", "tags": "011101000001011010001111010101010000000011110111101000111001010111011001112211222121221112221211221122122221111211211122121212111222221211221121111111111111111111111111111111111111", "positions_angstrom": [[0.079, 10.281, 7.734], [6.601, 1.698, 13.875], [6.6, 6.521, 10.181], [0.69, 3.46, 9.839], [1.404, 2.57, 7.53], [7.039, 3.613, 9.099], [5.028, 10.358, 7.098], [2.867, 2.865, 5.42], [10.083, 4.404, 7.754], [9.795, 4.608, 6.142], [2.537, 8.238, 8.502], [8.496, 3.243, 9.696], [1.362, 2.436, 5.909], [5.796, 7.704, 9.452], [4.204, 1.326, 11.38], [9.0, 10.304, 5.575], [9.308, 9.292, 11.904], [5.268, 10.115, 8.677], [1.043, 3.939, 8.33], [8.203, 4.44, 5.791], [8.69, 9.21, 9.353], [5.689, 6.012, 11.5], [9.796, 3.748, 14.255], [0.708, 9.047, 10.108], [4.459, 1.349, 6.795], [6.614, 7.614, 13.794], [0.972, 0.906, 5.518], [7.893, 7.242, 10.887], [0.024, 10.211, 6.096], [9.89, 2.77, 11.927], [4.045, 9.175, 6.565], [5.183, 2.556, 11.38], [6.815, 3.069, 7.574], [0.403, 8.743, 5.575], [2.076, 5.134, 7.935], [9.358, 0.05, 8.786], [3.682, 5.298, 8.157], [0.218, 3.483, 5.382], [10.279, 6.094, 5.692], [7.656, 1.917, 5.455], [4.169, 5.329, 11.323], [1.071, 7.873, 12.386], [8.257, 4.868, 12.309], [5.88, 2.917, 9.963], [0.621, 7.326, 6.315], [3.954, 5.382, 9.73], [5.369, 0.576, 14.086], [5.386, 9.202, 10.034], [6.718, 9.645, 10.945], [2.228, 7.192, 6.105], [0.452, 9.238, 11.707], [4.264, 2.882, 6.266], [7.805, 0.562, 6.32], [8.265, 0.832, 7.865], [9.85, 2.626, 10.295], [4.288, 3.838, 11.852], [6.906, 5.255, 9.227], [6.435, 10.212, 6.316], [4.238, 3.925, 7.523], [1.373, 6.394, 11.78], [4.31, 6.599, 7.404], [1.154, 6.509, 10.171], [3.308, 7.849, 7.114], [9.655, 4.206, 12.705], [1.132, 7.803, 9.167], [9.872, 1.051, 9.954], [7.058, 3.302, 6.003], [8.137, 8.869, 10.841], [2.938, 6.053, 12.073], [5.545, 3.432, 5.386], [0.199, 7.421, 7.9], [8.087, 1.145, 14.177], [8.996, 5.901, 19.603], [6.857, 7.39, 21.503], [4.058, 4.082, 23.593], [0.176, 4.085, 25.067], [8.098, 7.777, 19.923], [7.915, 1.91, 16.418], [5.473, 5.837, 23.11], [2.943, 5.832, 23.305], [2.617, 0.581, 25.115], [4.15, 9.383, 19.232], [6.721, 2.331, 24.693], [5.404, 6.036, 20.934], [8.195, 5.833, 23.305], [6.722, 9.331, 24.693], [3.234, 9.451, 14.693], [1.347, 7.707, 20.211], [4.038, 5.904, 19.306], [7.867, 7.581, 25.117], [5.426, 4.085, 25.065], [5.47, 2.335, 23.108], [2.925, 4.184, 19.258], [1.472, 9.33, 24.695], [7.218, 9.716, 20.384], [9.541, 3.94, 21.394], [1.472, 5.831, 24.696], [4.059, 7.583, 23.594], [5.311, 8.909, 16.534], [0.621, 9.008, 17.032], [1.472, 2.332, 24.693], [0.176, 0.585, 25.066], [3.245, 0.494, 17.177], [9.309, 4.082, 23.593], [9.308, 7.584, 23.593], [0.175, 7.587, 25.069], [0.221, 2.336, 23.11], [7.286, 2.114, 20.34], [9.675, 0.573, 21.507], [5.378, 9.115, 20.915], [3.258, 0.72, 19.307], [2.944, 9.331, 23.305], [9.74, 9.408, 19.412], [8.337, 3.94, 19.55], [7.867, 0.581, 25.116], [1.647, 0.491, 20.554], [8.492, 0.633, 19.836], [4.304, 4.201, 21.453], [2.617, 7.579, 25.118], [2.944, 2.334, 23.304], [4.173, 7.603, 21.525], [8.194, 9.333, 23.305], [0.463, 9.255, 21.005], [2.618, 4.081, 25.119], [4.356, 2.422, 19.388], [9.308, 0.583, 23.592], [4.535, 0.611, 21.264], [5.49, 2.606, 20.996], [9.567, 7.724, 21.473], [4.057, 0.583, 23.592], [5.425, 0.586, 25.066], [0.223, 5.837, 23.111], [8.194, 2.333, 23.303], [5.425, 7.586, 25.068], [4.51, 7.462, 17.964], [0.222, 9.336, 23.109], [8.436, 9.201, 15.48], [1.728, 3.779, 20.958], [6.722, 5.831, 24.695], [5.472, 9.335, 23.11], [9.726, 2.315, 19.415], [6.569, 4.45, 20.335], [7.868, 4.081, 25.118], [0.464, 2.312, 20.996], [0.92, 7.131, 18.181], [6.417, 2.365, 12.427], [8.255, 8.159, 17.806], [6.952, 5.881, 13.463], [9.286, 9.659, 16.97], [7.781, 3.482, 17.621], [1.707, 8.544, 15.396], [1.208, 10.526, 12.307], [4.698, 10.616, 15.96], [0.464, 9.537, 14.572], [6.015, 7.54, 19.357], [5.268, 4.202, 16.11], [1.293, 5.251, 18.979], [1.106, 6.779, 14.886], [5.621, 6.238, 16.863], [4.146, 9.082, 11.032], [9.925, 6.053, 16.96], [6.076, 1.005, 16.706], [10.448, 5.328, 15.423], [2.395, 2.53, 16.491], [0.339, 5.724, 20.921], [3.479, 10.328, 12.547], [2.688, 7.605, 17.046], [10.317, 1.057, 14.033], [9.714, 0.993, 16.182], [6.632, 2.854, 15.055], [8.097, 0.44, 17.9], [1.992, 2.283, 18.448], [4.032, 2.346, 15.617], [1.148, 4.14, 16.095], [0.394, 5.269, 12.432], [8.235, 5.878, 14.904], [3.432, 4.145, 17.263], [1.52, 1.745, 15.061], [7.135, 7.558, 15.98], [5.483, 5.102, 14.191]]}, "notes_on_the_results": {"known_limit": "Where our DFT code holds a lanthanide's 4f shell in the core, it uses pslibrary's PAW files with an added f projector. That projector was set by agreement with VASP, so a repeat in VASP isn't wholly independent. "}, "run_times": ["melt and quench of 2 cells with the learned potential PET-MAD, 64 runs (180 atoms): 2,581 to 5,042 s each on 4 vCPUs (AMD EPYC, Intel Xeon).", "r²SCAN relaxation in our DFT code, 128 runs (180 atoms): 157 to 736 s each on 16 vCPUs (AMD EPYC, Intel Xeon).", "HSE06 single point in our DFT code, 4 runs (180 atoms): 952 to 1,019 s each on 16 vCPUs (AMD EPYC)."]}